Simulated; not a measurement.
{"formula": "SrZrO3", "space_group": "I4/mcm", "property": "point defect", "of": {"defect": "interstitial H"}, "method": {"name": "r²SCAN supercell at one k-point, searched from several starting structures in PBEsol, corrected for its size, and set against HSE06's band edges", "program": "VASP 6.6.1, with our DFT code for the band edges and the permittivity, and pydefect 0.10.1 for the correction", "known_error": "This sort of defect wasn't checked systematically, but donors' levels deeper than 0.1 eV were 0.4 eV from measured ones on average, and anion vacancies' 0.6 eV; formation energies were 0.5 eV off for Schottky and Frenkel pairs, nearly all in halides, and a like calculation of neutral oxygen vacancies was 0.8 eV off."}, "notes": ["Charges from +1 to −1 were calculated, in a supercell of 60 atoms whose images lie 10.0 Å apart. There, at one mean-value k-point, away from Γ, VASP relaxed twelve defect structures with PBEsol, and then, with r²SCAN, the best at each charge that the defect held. A relaxation stops, often at its first step in the second functional, once it is predicted to gain under 4 meV more in the first or 8 meV in the second, and that gain is counted. One that runs out of steps may have up to 50 meV left. The size correction (after Kumagai and Oba) uses a static permittivity of 30 to 52 by axis.", "Only its likeliest places were calculated, so a lower one may have been missed. Only the nearest neighbours are listed, so longer bonds may be left out.", "The remaining notes are on the crystal's structure and ground state.", "A real form can lie above another if it is made at high pressure or temperature. DFT can also misrank two forms, as r²SCAN puts rutile above anatase, and hcp Co above bcc.", "The gap in r²SCAN is typically 20 to 30% too narrow, by our tests."], "caution": "Some of these results are doubtful; see the notes after them.", "values": {"stable_charges": null, "transition_levels": null, "formation_energy_with_fermi_level_at_valence_band_top_eV": null, "formation_energy_with_fermi_level_in_mid_gap_eV": null}, "structure": {"cell": {"a": 5.771, "c": 8.358}, "sites": [["Sr", "4b", 0, 0.5, 0.25], ["Zr", "4c", 0, 0, 0], ["O", "4a", 0, 0, 0.25], ["O", "8h", 0.192, 0.692, 0]], "relaxed_in": "r²SCAN", "starting_structure": "a calculated one from the Materials Project"}, "ground_state": {"method": "r²SCAN", "program": "our DFT code", "energy_above_hull_meV_per_atom": 10, "magnetic_order": "none"}, "notes_on_the_results": {"notes": ["The band edges are HSE06's, by our DFT code, 5.2 eV apart. Aligned by the mean electrostatic potential, HSE06's valence-band top lies 0.71 eV below r²SCAN's, and its conduction-band bottom 0.29 eV above r²SCAN's, whose gap is 4.22 eV with the supercell's settings. Unless it is said below, a deep level stays put while those edges move, so its depth changes by that edge's shift.", "The defect's levels aren't settled, since the perfect crystal itself gains by the distortion that the defect sets off.", "What follows is what came out all the same, and none of it is settled. Started from the distortion around one of the defect's states, the perfect supercell falls by 0.28 eV in PBEsol, and each state's energy may hold a gain of that kind. As the Fermi level rises through the gap, the defect's charge goes from +1 to −1. (+1/−1) lies 3.84 eV above the valence-band top and 1.38 eV below the conduction-band bottom. It takes more than one electron at once (negative U), and there the charge 0 lies 1.32 eV higher.", "At a charge of +1, it has 1 O at 0.98 Å. At a charge of −1, it has 2 Zr at 2.08 to 2.37 Å, 3 O at 2.17 to 2.46 Å and 2 Sr at 2.36 to 2.38 Å, and one O atom has moved 1.0 Å away from it.", "Formation energy, not settled: 0.75 eV with the Fermi level in mid-gap (−1.86 eV at the valence-band top and 0.60 eV at the conduction-band bottom), under the conditions of growth that favour the defect most, with a chemical potential, counted from the element at 0 K, of −0.71 eV for H, in equilibrium with H₂ gas at 1000 K and 1 bar. Steam and other gaseous compounds are counted only as solids at 0 K, so in a crystal that hydrogen reduces easily the true energy is higher. Where the energy is below zero, the defect would form until it had moved the Fermi level. From H₂ gas at 1000 K and 1 bar, whatever else that would form, H⁺ costs −1.86 eV with the Fermi level at the valence-band top.", "The remaining notes are on the crystal's structure and ground state.", "The crystal lies 10 meV per atom above another structure of this formula, a measured one (COD 1528398) in space group Pnma."]}, "run_times": {"this_property": ["Our DFT code, r²SCAN single point (10 atoms, 75 k-points): 4 s on 4 vCPUs (AMD EPYC).", "Our DFT code, HSE06 single point with band energies (10 atoms, 75 k-points, bands at 3 k-points): 31 s on 16 vCPUs (AMD EPYC).", "Our DFT code, r²SCAN single point with band energies (10 atoms, 5×5×5 k-mesh, bands at 4 k-points): 5 s on 4 vCPUs (AMD EPYC).", "Our DFT code, r²SCAN DFPT Γ-point phonons, permittivity and Born charges with their ground state (10 atoms, 75 k-points, further k-points of its own for the field's response): 15 s on 16 vCPUs (AMD EPYC).", "pydefect, finite-size charge corrections, 16 runs: 2 to 3 s each on 4 vCPUs (AMD EPYC), summing to 34 s.", "Its runs, timed or not, include those on the perfect crystal, and any on an element, but not those behind its hull of competing phases."]}}